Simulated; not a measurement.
{"formula": "ScZrW4", "space_group": "F-43m", "property": "optical response and colour of a metal", "method": {"name": "r²SCAN", "program": "dft", "known_error": "In our tests on 21 metals, its reflectance near 633 nm missed the measured one by 4 percentage points in the median, but by 19 to 28 in copper, TiN and AuAl₂, and in an earlier test by 38 in VN."}, "notes": ["The spectrum is that of independent particles, without local fields or spin–orbit coupling. The free electrons' damping isn't calculated, but taken as 0.1 eV. The transitions between bands are smeared by 0.1 eV, and their lifetimes, which would smooth peaks and dips, are left out.", "A reflectance is a flat surface's at normal incidence, and the colour is that of its mirror reflection in daylight. They and ε are means over polarisations. The film is free-standing and has that mean ε, and the sunlight is AM1.5G. The sphere is far smaller than the wavelength, and a value for a range is a mean over photon energy.", "The lowest plasmon is taken as the first energy at which ε₁ rises through zero with an ε₂ under 2, or under 5 if that zero is sharp. The strongest peak of energy loss can lie far higher. Over 8 eV ε₁ often grazes zero, so the plasmon can be many eV wide, and another zero could have counted. Its energy hasn't been tested against measurement."], "structure": {"cell": {"a": 7.615}, "sites": [["Sc", "4a", 0, 0, 0], ["Zr", "4c", 0.25, 0.25, 0.25], ["W", "16e", 0.6253, 0.6253, 0.6253]], "relaxed_in": "r²SCAN", "starting_structure": "a calculated one from the Alexandria database"}, "values": {"unscreened_plasma_energy_of_free_electrons_eV": 4.08, "lowest_plasmon_eV": 9.64, "interband_onset_eV": null, "reflectance_percent": {"450 nm": 61, "550 nm": 62, "633 nm": 58, "650 nm": 58}, "permittivity_at_633_nm": {"ε1": 6.1, "ε2": 31}, "interband_ε2": {"0.5 eV": 64, "0.75 eV": 70, "1 eV": 44, "1.25 eV": 31, "1.5 eV": 27, "2 eV": 32, "3 eV": 18, "5 eV": 12}, "colour_CIELAB": {"L*": 83, "a*": -3, "b*": 0, "C*": 3}, "sunlight_absorbed_by_an_opaque_piece_percent": 38, "daylight_through_a_10_nm_film_percent": 12, "absorption_of_a_small_sphere_in_water_um2_per_um3": {"400 to 700 nm": 10, "700 to 1350 nm": 4.1}, "mean_interband_ε2_from_800_to_2500_nm": 46}, "ground_state": {"method": "r²SCAN", "program": "dft", "energy_above_hull_meV_per_atom": 37, "magnetic_order": "none"}, "notes_on_the_results": {"notes": ["The mean ε₁ first rises through zero at 0.61 eV, but with an ε₂ of 74 that is too damped to count as a plasmon. The lowest zero that is sharp, or has little loss, is the plasmon at 9.64 eV.", "Up to 8 eV, the mean ε₂ of the transitions between bands has local peaks of 35 at 2.2 eV and 14 at 5.6 eV. It is already over 1 at 0.3 eV, the lowest energy that is looked at, so no onset is given. A clear window, in which it stays under 1 just above the plasmon, is looked for only where the plasmon lies under 5 eV.", "The absorption of a small sphere of it in water has no strong, clear peak between 0.5 and 5 eV, but rises to 43 μm² per μm³ by 5 eV. The sphere's plasmon needs ε₁ near −3.5 and a small ε₂."]}, "run_times": {"this_property": ["r²SCAN single point with independent-particle optics (6 atoms, 8×8×8 k-mesh, 105 bands, k·p interpolation between the k-points): 45 s on 4 vCPUs (AMD EPYC)."]}}